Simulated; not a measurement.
{"formula": "Ba2AlSbSe5", "space_group": "Cmc2_1", "property": "spin–orbit splittings at the band edges", "method": {"name": "r²SCAN with spin–orbit coupling", "program": "dft", "known_error": "In our tests on 11 semiconductors with no atom heavier than tellurium, r²SCAN's split-off energies were typically 5% under the measured ones (in Carrier and Wei, arXiv:cond-mat/0403409), while its gaps are usually too narrow, and its spin splittings have had only one test against measurement (Sakano et al., arXiv:1205.3005)."}, "notes": ["The bands, and so the gap, were made self-consistent with spin–orbit coupling, with no atom moved.", "Coordinates of k are in the reciprocal axes of the conventional cell.", "The remaining notes are on the crystal's structure and ground state.", "The gap in r²SCAN+rVV10 is typically 20 to 30% too narrow, by our tests."], "structure": {"cell": {"a": 4.199, "b": 18.597, "c": 13.451}, "sites": [["Ba", "4a", 0, 0.1157, 0], ["Ba", "4a", 0, 0.1297, 0.3587], ["Al", "4a", 0, 0.4472, 0.2663], ["Sb", "4a", 0, 0.2039, 0.6548], ["Se", "4a", 0, 0.0251, 0.6747], ["Se", "4a", 0, 0.291, 0.0149], ["Se", "4a", 0, 0.3207, 0.3102], ["Se", "4a", 0, 0.3435, 0.6776], ["Se", "4a", 0, 0.494, 0.9211]], "relaxed_in": "r²SCAN+rVV10", "starting_structure": "a calculated one from the Alexandria database"}, "values": {"r²SCAN_gap_without_the_coupling_eV": 1.62, "r²SCAN_gap_with_the_coupling_eV": 1.54, "valence_top_at": "near k = (0.24, 0.99, 0)", "conduction_bottom_at": "near k = (0, 0.83, 0)", "valence_spin_splitting_meV": 15, "conduction_spin_splitting_meV": 16}, "ground_state": {"method": "r²SCAN+rVV10", "program": "dft", "energy_above_hull_meV_per_atom": 13, "magnetic_order": "none"}, "notes_on_the_results": {"notes": ["Without the coupling, neither edge is a threefold level that lies clear of the other bands, so no split-off energy is given.", "Spins at the valence edge: the band's two branches lie 15 meV apart, with their spins along [0 1 0]. The edge is a valley away from the k-points at which time reversal makes them meet, so it has no linear coefficient. Of such points the band comes nearest to the edge at the zone-boundary point k = (0, 1, 0), 272 meV lower, near which its branches part by 2αk, with α of 0.36 eV Å along [0 1 0], 0.11 along [1 0 0], and next to nothing at right angles to both.", "Spins at the conduction edge: the band's two branches lie 16 meV apart. The edge lies 0.056 Å⁻¹ from the zone-boundary point k = (0, 1, 0), where time reversal makes them meet, and 10.0 meV lower than the band there. The mean of the two branches is lower at the edge too, and without the coupling the edge already lies 0.08 Å⁻¹ from that point. So it has been moved by something besides the splitting, and no linear coefficient describes it. Close to that point the band's branches part by 2αk, with α of 0.21 eV Å along [0 1 0], 0.18 along [1 0 0], and next to nothing at right angles to both, which doesn't count as the edge's."]}, "run_times": {"this_property": ["r²SCAN single point, 2 runs (18 atoms): 19 s (20 k-points) and 67 s (80 k-points) on 4 vCPUs (AMD EPYC).", "r²SCAN single point with band energies (18 atoms, 20 k-points, bands at 54 k-points): 28 s on 16 vCPUs (AMD EPYC).", "r²SCAN single point with band energies, 2 runs (18 atoms, 20 k-points): 30 s (bands at 10 k-points) and 34 s (bands at 13 k-points) on 4 vCPUs (AMD EPYC).", "r²SCAN+SOC single point with band energies (18 atoms, 20 k-points, with a search for the band edges over many further k-points): 2.8 min on 16 vCPUs (AMD EPYC).", "Together these used 63 vCPU-minutes."]}}